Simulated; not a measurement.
{"material": "amorphous SiO₂/largely crystalline HfO₂ with an oxide layer of 75% Ta and 25% Mg", "family": "dipole layers between amorphous silica and largely crystalline hafnia", "design": {"dopant": "Mg", "codopant": "Ta", "share": 75}, "added_cations_1e14_per_cm2": {"Mg": 1.81, "Ta": 5.44}, "method": "Learned potentials made this structure. NEP89 quenched the two films, and PET-MAD relaxed them, and then, with every mass set to 25 u, melted the middle of the stack at 5000 K, held it at 3200 K for 4.5 ps, cooled it to 1400 K in 9 ps and then to 100 K, and relaxed it. r²SCAN at 500 eV (PAW, Γ point, dipole correction) then relaxed it for up to 12 steps, towards 0.12 eV/Å. Atoms tagged 0 stayed where the potentials put them, and those tagged 2 moved as one body. The undoped stacks' and crystalline oxides' values were calculated beforehand in the DFT code, with the same PAW files. A threshold shift is the vacuum step of a blank, which is the same stack with a layer of HfO₂, less this stack's.", "check_against_measurements": "This method missed its check: for six elements, differences between mean shifts were 0.32 V off, where 0.25 was allowed and predicting no change gives 0.44. That supports a large change's direction, and not its size. The other quantities are unchecked.", "limits": "There is no silicon channel, gate metal or fixed charge, and the layer was put at the interface by hand. The potentials have no explicit long-range electrostatics. PET-MAD's energies favour large dipoles more than r²SCAN's do, so it probably exaggerates differences between layers. The slab's free faces can set its gap. The melt's height is fixed by an assumed volume for each oxide, which the added thickness mostly repeats.", "note": "This is one small glass. Its step scatters from glass to glass by 0.6 to 1.2 V, depending on the layer, so only the mean of many is a prediction. A state's shares are as the DFT code divides it among the atoms, and another division would give other shares.", "zero_of_the_shifts": "The blank only adds HfO₂ to HfO₂, which should shift nothing, yet its vacuum step lies 0.26 ± 0.05 V from that of the stack with no layer, for an unknown cause. So the zero of these shifts is unsure by about that much, and those from the blank were mostly more negative than the measured ones. This layer's mean shift is negative from the blank and positive from the stack with no layer, so the calculation doesn't show which way it moves a threshold.", "threshold_shift_of_all_cells_V": {"mean": -0.148, "standard_error": 0.067, "cells": 127, "mean_from_the_stack_with_no_layer": 0.116}, "r2SCAN": {"vacuum_step_hafnia_less_silica_eV": -1.355, "slab_gap_eV": 3.534, "highest_filled_state_shares": {"O": 0.95, "Si": 0.0, "Hf": 0.02, "Mg": 0.01, "Ta": 0.01}, "lowest_empty_state_shares": {"O": 0.34, "Si": 0.0, "Hf": 0.1, "Mg": 0.0, "Ta": 0.56}, "threshold_shift_V": 0.089, "largest_force_left_eV_per_angstrom": 0.086, "dopants": {"Mg": {"effective_coordination_number": 4.02, "oxygen_bond_angstrom": 2.016, "share_of_its_oxygens_on_Si": 0.14, "share_of_its_oxygens_on_Hf": 0.57}, "Ta": {"effective_coordination_number": 4.6, "oxygen_bond_angstrom": 1.925, "share_of_its_oxygens_on_Si": 0.03, "share_of_its_oxygens_on_Hf": 0.86}}, "Si_O_Si_bridges": 46, "oxygens_on_one_Si": 4, "O_O_bonds": 0}, "structure_from_the_learned_potentials": {"cell_angstrom": [10.5, 10.5, 29.0], "elements": "O O Si O O O O O O Si Si O Si Si Si O O O Si O O O Si O O O Si Si O O Si O O O Si O Si O O Si O O O O O Si O Si O Si Si O O Si Si Si O O O O O Si O O O O Si Si O O O O Hf O O Hf Hf O O Hf O O O Hf O O O O O O O O O Hf O O O Hf Hf O O Hf O Hf O O Hf O Hf O Hf O O O Hf O Hf Hf O O O O O Hf Hf O Hf Hf Hf Hf O O O O O O Hf O O O O Hf O O O O O O O Mg O O Ta O O Ta Ta Ta Ta O O O Mg Ta O O O O O", "tags": "0111101110000010111110111110000101101110001000100110001101101110110101012112212111112221121122221122211112222121211112222211211211111122112222221111111111111111111111111", "positions_angstrom": [[4.499, 5.243, 7.923], [2.039, 2.516, 9.475], [4.952, 3.95, 11.418], [7.126, 0.152, 18.025], [3.766, 7.737, 11.701], [5.368, 9.921, 7.753], [6.353, 6.559, 15.48], [10.055, 1.444, 12.022], [10.374, 5.485, 10.464], [0.792, 3.009, 8.574], [7.914, 2.068, 6.299], [8.447, 5.785, 8.433], [2.76, 0.124, 5.559], [0.438, 2.083, 5.789], [8.964, 6.196, 9.991], [2.792, 8.955, 5.146], [1.804, 6.01, 12.378], [9.314, 7.778, 10.208], [0.556, 5.071, 11.892], [7.951, 5.877, 11.264], [0.355, 9.62, 11.352], [0.823, 3.657, 5.404], [4.579, 8.398, 10.434], [5.702, 1.18, 9.743], [8.295, 9.291, 12.091], [8.006, 1.41, 10.443], [2.219, 2.51, 11.079], [3.788, 9.513, 7.947], [1.086, 4.467, 7.855], [6.609, 2.054, 5.294], [2.963, 7.455, 5.976], [3.17, 5.695, 10.185], [4.731, 3.863, 5.669], [6.127, 2.945, 11.866], [4.597, 5.723, 9.393], [4.02, 1.155, 5.14], [3.269, 6.189, 11.748], [9.88, 5.087, 13.076], [5.946, 9.07, 10.901], [8.201, 5.135, 6.976], [9.337, 1.757, 5.546], [6.716, 5.608, 6.407], [8.633, 3.497, 11.643], [8.079, 3.522, 7.003], [2.84, 0.066, 7.178], [6.01, 0.874, 8.169], [5.171, 7.209, 9.498], [5.057, 2.26, 5.827], [9.622, 5.495, 6.205], [9.286, 2.273, 10.886], [6.534, 1.553, 11.091], [3.342, 8.028, 7.454], [1.396, 0.926, 5.099], [5.08, 5.308, 6.394], [0.696, 0.353, 12.366], [8.316, 4.814, 12.48], [7.493, 1.018, 7.49], [2.055, 1.089, 11.841], [3.892, 4.581, 14.958], [1.676, 6.366, 5.993], [5.541, 4.608, 10.079], [6.732, 9.517, 12.221], [9.993, 2.796, 9.522], [4.261, 6.503, 5.596], [3.629, 9.39, 9.575], [1.184, 3.617, 11.641], [0.707, 5.04, 6.343], [9.661, 8.551, 11.622], [0.707, 1.94, 7.371], [3.718, 2.961, 11.316], [5.08, 1.998, 7.44], [6.398, 0.577, 12.362], [9.071, 4.779, 22.362], [3.606, 7.499, 14.959], [9.116, 7.545, 19.945], [3.819, 2.192, 23.468], [7.319, 2.193, 23.47], [5.552, 5.108, 20.189], [5.568, 6.141, 23.843], [0.282, 8.034, 14.82], [2.071, 10.211, 20.182], [9.633, 2.274, 16.954], [5.628, 10.328, 20.19], [9.023, 3.933, 18.36], [0.315, 8.915, 22.086], [9.072, 3.336, 23.892], [3.819, 8.914, 22.083], [4.464, 5.213, 12.366], [7.41, 5.304, 18.27], [3.823, 6.193, 21.884], [2.052, 7.654, 20.055], [1.988, 2.228, 19.732], [7.313, 8.913, 22.085], [9.064, 10.027, 22.369], [7.317, 6.194, 21.884], [9.064, 0.893, 23.842], [2.2, 5.102, 20.241], [0.263, 6.46, 19.791], [5.567, 10.031, 22.372], [7.324, 3.664, 22.076], [2.068, 3.334, 23.886], [2.237, 3.959, 18.531], [5.529, 2.278, 20.003], [5.577, 3.883, 18.498], [9.017, 10.407, 20.271], [0.319, 6.195, 21.883], [5.572, 4.781, 22.361], [5.568, 0.896, 23.849], [0.316, 7.438, 23.472], [4.335, 2.227, 14.352], [3.818, 7.439, 23.472], [9.296, 2.357, 19.687], [9.063, 8.582, 23.897], [5.577, 7.683, 19.875], [7.404, 6.627, 19.846], [0.342, 4.803, 18.519], [0.232, 0.971, 19.831], [0.317, 2.191, 23.466], [2.067, 6.139, 23.839], [3.821, 3.663, 22.074], [2.067, 0.892, 23.839], [0.315, 0.944, 21.883], [1.047, 6.352, 15.198], [7.38, 1.193, 19.8], [7.314, 7.438, 23.473], [0.629, 7.654, 18.123], [0.637, 0.469, 16.032], [2.067, 10.026, 22.367], [5.546, 9.176, 18.426], [3.829, 6.572, 19.788], [7.312, 2.65, 18.218], [0.649, 0.018, 18.106], [5.855, 4.073, 16.565], [7.198, 7.751, 17.923], [3.825, 0.944, 21.885], [2.067, 8.582, 23.895], [5.759, 3.621, 14.705], [3.658, 8.066, 18.166], [7.315, 0.944, 21.886], [0.319, 3.664, 22.072], [5.564, 8.585, 23.901], [2.071, 4.778, 22.361], [9.068, 6.141, 23.841], [5.57, 3.338, 23.887], [0.716, 10.369, 13.932], [7.241, 4.672, 13.644], [3.867, 0.045, 18.353], [3.809, 5.309, 18.188], [9.099, 10.498, 15.801], [2.847, 5.929, 15.902], [1.427, 9.149, 16.203], [2.26, 1.534, 16.287], [7.871, 6.525, 16.595], [9.037, 7.653, 15.723], [7.051, 2.029, 15.286], [1.92, 8.927, 18.469], [2.757, 2.968, 15.142], [5.3, 8.068, 15.021], [3.818, 1.285, 19.716], [8.973, 5.017, 20.224], [1.173, 3.123, 14.252], [5.459, 9.281, 16.354], [0.142, 4.604, 15.205], [8.022, 1.262, 16.61], [10.16, 7.753, 12.932], [9.031, 4.978, 16.42], [6.065, 8.755, 13.47], [3.897, 2.712, 18.312], [1.917, 4.195, 16.553]]}, "structure_after_r2SCAN": {"cell_angstrom": [10.5, 10.5, 29.0], "elements": "O O Si O O O O O O Si Si O Si Si Si O O O Si O O O Si O O O Si Si O O Si O O O Si O Si O O Si O O O O O Si O Si O Si Si O O Si Si Si O O O O O Si O O O O Si Si O O O O Hf O O Hf Hf O O Hf O O O Hf O O O O O O O O O Hf O O O Hf Hf O O Hf O Hf O O Hf O Hf O Hf O O O Hf O Hf Hf O O O O O Hf Hf O Hf Hf Hf Hf O O O O O O Hf O O O O Hf O O O O O O O Mg O O Ta O O Ta Ta Ta Ta O O O Mg Ta O O O O O", "tags": "0111101110000010111110111110000101101110001000100110001101101110110101012112212111112221121122221122211112222121211112222211211211111122112222221111111111111111111111111", "positions_angstrom": [[4.499, 5.243, 7.923], [2.054, 2.486, 9.425], [5.057, 4.017, 11.372], [7.461, 0.358, 17.974], [3.961, 7.786, 11.689], [5.368, 9.921, 7.753], [6.505, 6.763, 15.463], [10.165, 1.585, 12.016], [10.478, 5.596, 10.388], [0.792, 3.009, 8.574], [7.914, 2.068, 6.299], [8.447, 5.785, 8.433], [2.76, 0.124, 5.559], [0.438, 2.083, 5.789], [9.064, 6.298, 9.914], [2.792, 8.955, 5.146], [1.919, 6.144, 12.31], [9.446, 7.883, 10.062], [0.694, 5.194, 11.8], [8.082, 6.037, 11.216], [0.473, 9.782, 11.21], [0.823, 3.657, 5.404], [4.698, 8.452, 10.381], [5.758, 1.224, 9.74], [8.439, 9.453, 11.897], [8.064, 1.491, 10.481], [2.329, 2.599, 11.004], [3.788, 9.513, 7.947], [1.086, 4.467, 7.855], [6.609, 2.054, 5.294], [2.963, 7.455, 5.976], [3.293, 5.783, 10.165], [4.731, 3.863, 5.669], [6.214, 3.016, 11.858], [4.705, 5.797, 9.356], [4.02, 1.155, 5.14], [3.403, 6.262, 11.723], [10.033, 5.214, 12.992], [6.072, 9.142, 10.793], [8.201, 5.135, 6.976], [9.337, 1.757, 5.546], [6.716, 5.608, 6.407], [8.705, 3.625, 11.635], [8.079, 3.522, 7.003], [2.84, 0.066, 7.178], [6.01, 0.874, 8.169], [5.267, 7.289, 9.397], [5.057, 2.26, 5.827], [9.622, 5.495, 6.205], [9.329, 2.375, 10.9], [6.579, 1.613, 11.088], [3.342, 8.028, 7.454], [1.396, 0.926, 5.099], [5.08, 5.308, 6.394], [0.808, 0.468, 12.282], [8.464, 4.985, 12.421], [7.493, 1.018, 7.49], [2.179, 1.214, 11.825], [4.186, 4.811, 15.016], [1.676, 6.366, 5.993], [5.687, 4.738, 10.079], [6.875, 9.58, 12.106], [9.999, 2.871, 9.515], [4.261, 6.503, 5.596], [3.66, 9.407, 9.578], [1.328, 3.75, 11.526], [0.707, 5.04, 6.343], [9.796, 8.686, 11.46], [0.707, 1.94, 7.371], [3.847, 3.03, 11.127], [5.08, 1.998, 7.44], [6.438, 0.608, 12.335], [9.432, 5.06, 22.301], [3.818, 7.743, 14.889], [9.484, 7.795, 19.852], [4.181, 2.474, 23.407], [7.681, 2.474, 23.409], [5.904, 5.369, 20.142], [5.93, 6.423, 23.782], [0.436, 8.229, 14.661], [2.453, 10.486, 20.136], [9.926, 2.465, 16.86], [5.984, 10.581, 20.12], [9.367, 4.152, 18.274], [0.677, 9.197, 22.025], [9.434, 3.618, 23.831], [4.18, 9.196, 22.022], [4.531, 5.227, 12.359], [7.751, 5.506, 18.247], [4.185, 6.474, 21.823], [2.41, 7.935, 20.054], [2.328, 2.474, 19.64], [7.675, 9.195, 22.024], [9.425, 10.309, 22.308], [7.679, 6.476, 21.823], [9.426, 1.174, 23.781], [2.546, 5.368, 20.174], [0.606, 6.666, 19.729], [5.928, 10.312, 22.311], [7.685, 3.946, 22.015], [2.43, 3.616, 23.825], [2.589, 4.204, 18.465], [5.864, 2.531, 19.936], [5.909, 4.123, 18.452], [9.37, 10.662, 20.212], [0.681, 6.477, 21.822], [5.933, 5.062, 22.3], [5.929, 1.178, 23.788], [0.678, 7.719, 23.411], [4.571, 2.468, 14.293], [4.179, 7.72, 23.411], [9.668, 2.585, 19.596], [9.425, 8.864, 23.836], [5.935, 7.941, 19.809], [7.772, 6.877, 19.778], [0.68, 4.999, 18.481], [0.586, 1.199, 19.759], [0.679, 2.473, 23.405], [2.428, 6.42, 23.778], [4.183, 3.944, 22.013], [2.429, 1.174, 23.778], [0.677, 1.226, 21.822], [1.248, 6.564, 15.041], [7.725, 1.423, 19.738], [7.675, 7.72, 23.412], [1.064, 7.789, 18.057], [0.87, 0.588, 15.97], [2.428, 10.308, 22.306], [5.903, 9.412, 18.342], [4.204, 6.811, 19.736], [7.65, 2.853, 18.163], [1.007, 0.179, 18.061], [6.259, 4.329, 16.53], [7.516, 7.93, 17.834], [4.187, 1.226, 21.824], [2.429, 8.863, 23.834], [6.0, 3.846, 14.684], [4.004, 8.269, 18.102], [7.676, 1.226, 21.825], [0.681, 3.946, 22.011], [5.926, 8.867, 23.84], [2.433, 5.06, 22.3], [9.429, 6.422, 23.78], [5.932, 3.62, 23.826], [0.842, 10.447, 13.829], [7.408, 4.904, 13.603], [4.216, 0.26, 18.289], [4.182, 5.515, 18.164], [9.339, 10.674, 15.752], [3.03, 6.184, 15.773], [1.609, 9.292, 16.049], [2.458, 1.722, 16.158], [8.072, 6.651, 16.507], [9.214, 7.767, 15.586], [7.31, 2.243, 15.217], [2.287, 9.111, 18.47], [3.002, 3.201, 15.096], [5.517, 8.283, 14.962], [4.161, 1.516, 19.636], [9.332, 5.277, 20.164], [1.497, 3.456, 14.112], [5.769, 9.517, 16.279], [0.363, 4.823, 15.075], [8.297, 1.486, 16.538], [10.28, 7.892, 12.777], [9.313, 5.148, 16.354], [6.342, 8.738, 13.357], [4.238, 2.928, 18.212], [2.193, 4.426, 16.511]]}, "run_times": ["melt and quench of 2 cells with the learned potential PET-MAD, 64 runs (169 atoms): 2,224 to 4,476 s each on 4 vCPUs (AMD EPYC, Intel Xeon).", "r²SCAN relaxation, 128 runs (169 atoms): 119 to 1,225 s each on 16 vCPUs (AMD EPYC, Intel Xeon).", "HSE06 single point, 4 runs (169 atoms): 440 to 830 s each on 16 vCPUs (AMD EPYC, Intel Xeon)."]}